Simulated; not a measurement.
{"formula": "CuGa5Se8", "space_group": "P-42m", "property": "Bader charges", "method": {"name": "r²SCAN, with Bader's analysis of the density", "program": "our DFT code", "known_error": "In our tests on over 100 crystals, our DFT code's and VASP's mean charges of an element differed by 0.01 e in the median, and by about 0.3 e at most, in perchlorates, where our DFT code's match a calculation with all the electrons."}, "notes": ["A Bader charge is not an oxidation state: in a salt it's usually smaller, and in an alloy it also counts how the atoms share the space.", "Our own script averages the atoms' charges, and gives any maximum of the density on a bond between two like atoms of a non-metal or metalloid to those atoms.", "The remaining notes are on the crystal's structure and ground state.", "r²SCAN puts Cu's and Ag's filled d levels too high, so such a compound's gap is typically 0.6 to 1.1 eV too narrow, and can close."], "values": {"mean_charges_e": {"Cu": 0.41, "Ga": 1.06, "Se": -0.71}, "mean_basin_volumes_Å3": {"Cu": 15.3, "Ga": 14.8, "Se": 30.7}}, "structure": {"cell": {"a": 5.467, "c": 11.195}, "sites": [["Cu", "1a", 0, 0, 0], ["Ga", "1b", 0.5, 0.5, 0.5], ["Ga", "4m", 0, 0.5, 0.2455], ["Se", "4n", 0.2351, 0.2351, 0.3837], ["Se", "4n", 0.2592, 0.2592, 0.8802]], "relaxed_in": "r²SCAN", "starting_structure": "a calculated one from the Materials Project"}, "ground_state": {"method": "r²SCAN", "program": "our DFT code", "energy_above_hull_meV_per_atom": 2, "magnetic_order": "none"}, "run_times": {"this_property": ["Our DFT code, r²SCAN single point with Bader charges (14 atoms, 128 k-points): 35 s on 4 vCPUs (AMD EPYC)."]}}